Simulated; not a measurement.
{"formula": "BaN2", "space_group": "I4/mmm", "property": "magnetic ordering temperature, exchange couplings and magnons", "method": {"name": "r²SCAN linear response, with a classical Monte Carlo", "program": "The DFT code and UppASD 6.0.2"}, "notes": ["The spins are turned slightly, with all the electrons free to relax, and the energy is mapped on E = −Σ J e·e over pairs of unit vectors, so a positive J favours parallel spins.", "The response is on a k-mesh of 864 points, with 72 empty bands and a smearing of 0.1 eV.", "The Curie–Weiss temperature is much rougher than an ordering temperature, and can have the wrong sign where couplings compete.", "The remaining notes are on the crystal's structure and ground state.", "r²SCAN makes azides too stable beside N₂. So an azide can seem stable though the real one would release energy by giving off N₂."], "caution": "Some of these results are doubtful; see the notes after them.", "structure": {"cell": {"a": 4.103, "c": 6.65}, "sites": [["Ba", "2a", 0, 0, 0], ["N", "4e", 0, 0, 0.4065]], "relaxed_in": "r²SCAN", "starting_structure": "a calculated one from the Alexandria database"}, "values": {"neel_temperature_K": null}, "ground_state": {"method": "r²SCAN", "program": "dft", "energy_above_hull_meV_per_atom": 0, "magnetic_order": "antiferromagnetic"}, "notes_on_the_results": {"notes": ["None of the figures below is given as a value, since its spins lie on molecules or small clusters, whose atoms turn together, and the model takes each atom for a spin of its own.", "In this calculation it is a metal. Its spins are N 0.58 μB, with what they induce around them.", "The chief couplings in meV, each with the first atom's number of such neighbours and how their spins lie: N–N +164.1 (1 at 1.24 Å, parallel), −2.6 (4 at 3.57 Å, opposed), −2.9 (4 at 4.10 Å, parallel), −2.7 (4 at 4.29 Å, parallel), −4.3 (8 at 4.41 Å, opposed), +5.9 (1 at 5.41 Å, parallel), −5.3 (4 at 5.41 Å, opposed).", "All of one atom's couplings add up to: N +229 meV. In such a sum each counts as positive where it favours this order. The model fades them out between 7 and 14 Å, and each sum is of the faded ones, though the chief couplings are given whole. In the model, parallel spins lie 74 meV per spin above this order, with the structure held.", "In the model this order is stable against every small turn, so no spiral, canting or other order lies lower.", "In a classical Monte Carlo (UppASD) it orders at 201 K, against 886 K in mean field. Moments this small change their size as they turn, which the model leaves out, so the temperatures may be wrong by a factor of two or more. The Curie–Weiss temperature is +315 K.", "Magnons, by UppASD's linear spin-wave theory without anisotropy: their band is 1380 meV wide, and long waves travel at 180 km/s in the fastest direction and 73 in the slowest. The higher magnons would be broadened by the electrons' spin flips. The model holds these small moments at a fixed size, so its magnons may be far off.", "The remaining notes are on the crystal's structure and ground state.", "Only some starts reach its moments, and DFT often gives such a metal moments that the real one lacks, so this one's may not be real.", "The ground state's bands, in r²SCAN, touch or overlap only slightly, and that functional can close a real gap."]}, "run_times": {"this_property": ["r²SCAN single point (6 atoms, 128 k-points, spin-polarised, light settings): 9 s on 4 vCPUs (Intel Xeon).", "r²SCAN single point with exchange couplings (6 atoms, 864 k-points, spin-polarised): 13 min on 16 vCPUs (Intel Xeon).", "UppASD, classical Heisenberg Monte Carlo temperature scan with the model's ground state and spin waves (4 spins and 792 couplings per cell, supercells of some thousands of spins): 37 s on 16 vCPUs (AMD EPYC).", "Together these used 3.7 vCPU-hours."]}}